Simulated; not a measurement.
{"title": "Diffusion of La through Ti₂AlN, by Al vacancies", "series": ["Guests in Ti₂AlN, on the Al site", "La in conducting nitrides, on a metal's site"], "method": "Plane-wave PAW DFT in our DFT code, in a neutral periodic cell of the ideal crystal, of fixed size, at 0 K, with no zero-point energy or spin–orbit coupling. The learned potential PET-OMat-S 1.0 proposed starting structures, and gives none of the values. r²SCAN relaxed them with quicker settings: a 2×2×2 k-mesh, a smearing of 0.2 eV, coarser grids, larger cores for a host's late metals, and plane waves that fade out around 390 eV. r²SCAN's energies are single points at those structures, on a 6×6×5 mesh (interpolated from a coarser one) with that cutoff at 510 eV and a search for lower electronic and magnetic states, and are extrapolated from a smearing of 0.1 eV to none. PBEsol, RPBE and optB86b-vdW gave single points on the coarse mesh, with spin only where r²SCAN has moments and with those structures stretched to each one's own lattice, and take r²SCAN's correction for the mesh.", "search": "The potential found 7 forms and tried 40 paths between them. r²SCAN then made 6 relaxations, screened the saddles that could matter by single points, and made 8 climbing-image elastic bands, from bent starts. No saddle's vibrations were calculated. The search allows one vacancy, within 5.9 Å of the guest, and at most one host atom on a wrong site, so it leaves out clusters of vacancies. This is diffusion through the perfect lattice, while in a real film grain boundaries are often much faster.", "definitions": "The migration barrier is the highest saddle of the lowest path found on which the guest can travel without end, over the defect's lowest form. The pair has to travel as a whole, so the vacancy must also get round the guest, or leave it and come back. A binding energy is positive where the two attract. The activation energies are the highest saddle over the lone guest on its site, with and without the cost of making the vacancy, and hold at low temperature while few guests are paired. But where a vacancy costs less than the binding energy, most guests on these sites are paired in equilibrium, so the one with equilibrium vacancies counts from the pair, and equals the migration barrier. Clusters aren't allowed for. A guest that prefers another sort of site has to pay that difference too. A removed host atom joins its own pure element (hexagonal close-packed Ti; face-centred cubic Al; N₂ gas), so energies for different sites aren't for one equilibrium. A relaxation volume is by how much the defect would swell the crystal at a fixed shape (which the bulk modulus also assumes), and directions are on the conventional cell's three axes.", "known_errors": "Against measurements, the main method's activation energies with equilibrium vacancies, taken at a pure element's chemical potential or midway between the two and not at these records' narrower limits, were 51% off on average (2.25 eV, and at worst 101% too high, for Mo in MoSi₂) for 10 cases in TiC, ZrC, NbC, NiAl, MoSi₂, TiSi₂, CoSi₂ and TiN, and 9 were too high. That misses our mark for the values. The other functionals erred alike. The cell's size and the search's limits explain a part. The rest, which wasn't tested, is probably that real samples are off stoichiometry, and diffuse by clusters of defects or along boundaries. So diffusion in a real film may be many decades faster. The barrier wasn't checked apart from the other terms. In tests, a final mesh 1.6 times as dense moved 9 barriers by 0.01 eV on average (0.4% of their size, and 0.03 eV at most), and 21 vacancies' formation energies by 0.03 eV on average (1.4% of their size, and 0.13 eV at most). Cells of twice the size moved 14 barriers by 0.09 eV on average (3.0% of their size, and 0.39 eV at most), and 12 vacancies' formation energies by 0.07 eV on average (2.3% of their size, and 0.29 eV at most). VASP in our DFT code's place moved 7 barriers by 0.01 eV on average (0.3% of their size, and 0.02 eV at most), and 4 vacancies' formation energies by 0.01 eV on average (0.3% of their size, and 0.02 eV at most). The search can miss a lower path or form. Of 53 routes that a test searched again, twice as hard and with other potentials, 4 ended with a saddle or a resting form over 0.1 eV lower, and 2 with one that much higher, by up to 23% of the barrier. Binding energies are less sure in proportion. The denser mesh moved 7 of them by 0.03 eV on average (9% of their size, and 0.06 eV at most), and the larger cells moved 10 by 0.04 eV (10%, and 0.14 eV at most).", "host": {"name": "Ti₂AlN", "structure": "layered MAX phase", "space_group": "P6_3/mmc (194)", "r²SCAN lattice constants, Å": [2.977, 2.977, 13.621], "r²SCAN bulk modulus, GPa": 167, "supercell": "128 sites, at least 11.91 Å from their images", "formation energy, eV per atom": {"r²SCAN": -1.3, "PBEsol": -1.29, "RPBE": -1.07, "optB86b-vdW": -1.28}, "r²SCAN mean Bader charges, e": {"Ti": 1.36, "Al": -0.84, "N": -1.88}}, "values": {"migration barrier, eV": {"r²SCAN": 1.3, "PBEsol": 1.17, "RPBE": 1.13, "optB86b-vdW": 1.13}, "vacancy's formation energy, eV": {"against pure Al": {"r²SCAN": 3.28, "PBEsol": 3.17, "RPBE": 2.95, "optB86b-vdW": 3.13}}, "activation energy with equilibrium vacancies, eV": {"against pure Al": {"r²SCAN": 3.36, "PBEsol": 3.28, "RPBE": 3.03, "optB86b-vdW": 3.23}}, "binding energy of the lowest pair, eV": {"r²SCAN": 1.22, "PBEsol": 1.05, "RPBE": 1.04, "optB86b-vdW": 1.03}, "activation energy at a fixed concentration of vacancies, eV": {"r²SCAN": 0.08, "PBEsol": 0.12, "RPBE": 0.09, "optB86b-vdW": 0.1}, "r²SCAN binding energy of a pair 5.16 Å apart, partly with the quicker settings, eV": 0.09, "the path's highest hop that moves the guest": {"in which": "an atom of Al moves 3.91 Å and the guest moves 1.49 Å", "its top over the lowest pair, eV": {"r²SCAN": 1.3, "PBEsol": 1.17, "RPBE": 1.13, "optB86b-vdW": 1.13}}, "directions": "That barrier is for travel within the (0 0 1) plane or any equivalent. No way in all three dimensions was established. A vacancy that goes further than 5.9 Å from the guest wasn't tried, and might open more directions at that barrier.", "agreement": "r²SCAN, PBEsol, RPBE and optB86b-vdW put the migration barrier from 1.13 to 1.30 eV, a spread of 13% of r²SCAN's value."}, "rates": {"about": "Each is log₁₀ of a rate in s⁻¹, as ν exp(−E/kT) with that functional's energy. ν is 2.9 THz, the frequency in a sine-shaped well of the limiting hop's r²SCAN height, length and mass. That leaves out the entropy and the number of equivalent hops, which can add two or more decades, and an error of 0.1 eV is 0.75 decades at 400 °C.", "one pair's passages over the highest saddle": {"100 °C": {"r²SCAN": -5.1, "PBEsol": -3.3, "RPBE": -2.7, "optB86b-vdW": -2.9}, "400 °C": {"r²SCAN": 2.7, "PBEsol": 3.7, "RPBE": 4.0, "optB86b-vdW": 4.0}, "800 °C": {"r²SCAN": 6.4, "PBEsol": 7.0, "RPBE": 7.2, "optB86b-vdW": 7.1}}}, "the lowest form, in r²SCAN": {"form": "The guest lies off the sites, 0.95 Å from the nearest. Empty sites: Al (0.9 Å from the guest), Al (2.1 Å from the guest).", "guest's nearest atoms' distances, Å": {"Ti": [2.55, 2.55, 3.14, 3.14], "Al": [2.97, 3.03]}, "guest's Bader charge, e": 0.17, "guest's Bader volume, Å³": 25.7, "guest's moment, μB": 0.0, "relaxation volume, Å³": 10.9, "atoms around the guest (x y z from it, Å)": "Ti -0.87 -0.14 2.40; Ti -0.87 -0.14 -2.40; Al -2.83 0.92 0.00; Al 2.29 -1.99 0.00; Ti 2.13 -0.18 -2.30; Ti 2.13 -0.18 2.30; Ti 0.64 2.41 2.27; Ti 0.64 2.41 -2.27; Al -0.81 3.28 0.00"}, "the highest saddle, in r²SCAN": {"on a hop in which": "an atom of Al moves 3.91 Å and the guest moves 1.49 Å", "guest's nearest atoms' distances, Å": {"Ti": [2.72, 2.72, 3.01, 3.01, 3.01, 3.01], "Al": [2.81, 3.13, 3.14, 3.31, 3.32]}, "guest's moment, μB": 0.0, "relaxation volume, Å³": 12.0, "atoms around the guest (x y z from it, Å)": "Ti 0.00 1.34 2.36; Ti 0.00 1.34 -2.36; Al -0.03 2.81 0.00; Ti 1.51 -1.23 2.29; Ti 1.51 -1.23 -2.29; Ti -1.51 -1.23 2.29; Ti -1.51 -1.23 -2.29; Al 3.11 -0.38 0.00; Al -3.12 -0.37 0.00; Al 1.51 -2.95 0.00; Al -1.52 -2.95 0.00"}, "path": {"about": "Energies here are r²SCAN's with the quicker settings, over form A, which is the lowest with the final ones. These hops can be repeated without end, and each round advances the guest by 2.58 Å along [1 -1 0] on average.", "forms": {"A": {"energy, eV": 0.0, "form": "The guest lies off the sites, 0.95 Å from the nearest. Empty sites: Al (0.9 Å from the guest), Al (2.1 Å from the guest)."}}, "hops": [{"from": "A", "to": "A", "in which": "an atom of Al moves 2.87 Å, an atom of Al moves 2.87 Å and the guest moves 1.28 Å", "top, eV": 1.09}, {"from": "A", "to": "A", "in which": "an atom of Al moves 3.91 Å and the guest moves 1.49 Å", "top, eV": 1.28}]}, "run_times": ["r²SCAN relaxation of the perfect supercell, in our DFT code (128 atoms): 70 s on 16 vCPUs (AMD EPYC).", "r²SCAN single points at the full cutoff, on the fine mesh with a search for lower electronic states, and on the coarse mesh, in our DFT code, 2 runs (127 to 128 atoms): 373 to 1,413 s each on 32 vCPUs (AMD EPYC).", "single points in PBEsol, RPBE, optB86b-vdW, in our DFT code, 2 runs (127 to 128 atoms): 147 to 1,229 s each on 8 vCPUs (AMD EPYC).", "relaxations of a reference crystal or molecule in each functional, in our DFT code, 10 runs (1 to 8 atoms): 6 to 39 s each on 8 vCPUs (AMD EPYC, Intel Xeon).", "a search for forms and paths with the learned potential PET-OMat-S 1.0, which only proposes structures (127 atoms): 361 s on 8 vCPUs (AMD EPYC).", "a stretch of the search for the lowest path, which is many r²SCAN relaxations and elastic bands, in our DFT code (127 atoms): 205 s on one H100.", "r²SCAN single points at the full cutoff, on the fine mesh with a search for lower electronic states, and on the coarse mesh, in our DFT code, 5 runs (127 to 128 atoms): 40 to 91 s each on one H100.", "single points in PBEsol, RPBE, optB86b-vdW, in our DFT code, 2 runs (127 to 128 atoms): 12 to 48 s each on one H100.", "a search for single sites' forms with the learned potential PET-OMat-S 1.0, which only proposes structures, 2 runs (127 to 128 atoms): 64 to 326 s each on 4 vCPUs (AMD EPYC, Intel Xeon).", "r²SCAN relaxations of one site, in our DFT code, 2 runs (127 to 128 atoms): 142 to 143 s each on 8 vCPUs (AMD EPYC, AMD EPYC 9755)."]}